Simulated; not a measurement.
{"material": "amorphous Hf₄₂La₃₁Al₁₅Zr₁₂ oxide", "nominal_atomic_percent": {"Al": 5.42, "Hf": 15.16, "La": 11.19, "O": 63.9, "Zr": 4.33}, "how_its_cells_were_made": "The learned potential PET-MAD-S 1.6 cooled 6 melts of about 99 atoms (starting temperature 4100 to 4500 K) at 90 to 99 K/ps, with its pressure corrected to DFT's, to 45% of their starting temperature, and then to 300 K in a few ps. VASP, in r²SCAN+rVV10 without spin, then relaxed each glass's atoms and volume at 0 K. Springs kept the hot anions from pairing. So fast a quench leaves more disorder than a real glass has, and the composition may really crystallise or unmix.", "cell": "Number 6 of 6. One cell's values scatter about the glass's.", "atoms_in_the_cell": {"Al": 5, "Hf": 15, "La": 11, "O": 64, "Zr": 5}, "structure": {"method": "A learned potential's quench, last relaxed in r²SCAN+rVV10 by our DFT code.", "cubic_cell_side_angstrom": 11.071, "positions_angstrom": {"Al": [[8.02, 8.91, 4.17], [0.09, 9.94, 4.4], [0.93, 4.21, 2.99], [6.05, 0.17, 4.42], [9.55, 10.69, 1.99]], "Hf": [[2.47, 7.32, 4.41], [8.71, 2.23, 3.68], [8.76, 6.81, 7.35], [3.44, 2.14, 4.65], [9.76, 6.71, 0.53], [1.3, 0.96, 2.1], [0.54, 5.7, 6.06], [8.48, 5.49, 3.94], [6.77, 6.91, 1.57], [8.92, 9.08, 9.86], [0.38, 2.17, 5.97], [5.3, 4.75, 4.24], [9.6, 3.53, 1.01], [7.05, 5.29, 9.38], [2.94, 0.28, 10.46]], "La": [[10.6, 4.18, 8.89], [3.45, 3.33, 8.18], [8.03, 1.58, 9.84], [6.56, 10.21, 0.85], [1.15, 7.95, 8.69], [3.68, 6.36, 0.74], [5.6, 2.97, 1.22], [2.76, 10.47, 6.31], [5.67, 7.75, 6.13], [8.74, 10.47, 6.71], [7.05, 3.16, 6.58]], "O": [[2.59, 7.92, 2.46], [10.71, 5.0, 0.11], [7.97, 8.12, 6.05], [1.22, 5.66, 4.14], [8.46, 5.58, 1.7], [5.87, 3.89, 8.53], [9.57, 10.87, 8.92], [2.91, 1.71, 0.94], [4.51, 10.13, 10.37], [0.61, 2.88, 1.58], [9.66, 6.0, 5.47], [2.7, 10.23, 1.31], [10.97, 7.4, 1.91], [10.05, 4.13, 3.07], [1.88, 4.72, 9.52], [1.28, 8.87, 4.98], [7.0, 0.95, 7.73], [4.48, 3.1, 3.25], [10.81, 6.29, 7.82], [10.21, 2.27, 10.54], [2.05, 6.93, 6.51], [4.66, 0.69, 5.35], [6.1, 1.2, 10.86], [3.84, 8.93, 4.68], [9.6, 2.76, 5.4], [6.02, 6.2, 10.89], [0.23, 0.2, 5.57], [9.64, 8.59, 7.99], [6.79, 6.75, 7.98], [9.56, 9.5, 4.74], [1.67, 10.43, 8.87], [1.81, 2.06, 9.68], [4.61, 9.51, 7.43], [8.1, 8.11, 0.58], [5.38, 0.06, 2.77], [4.02, 1.11, 8.82], [8.12, 10.04, 2.73], [2.13, 4.89, 1.78], [1.46, 2.83, 4.09], [7.12, 9.81, 9.44], [7.45, 1.17, 4.78], [4.17, 6.28, 4.71], [8.05, 2.4, 1.68], [8.47, 4.65, 7.8], [8.14, 3.94, 10.53], [6.83, 5.57, 5.34], [6.59, 9.68, 4.91], [10.16, 1.15, 2.7], [2.4, 1.76, 6.41], [1.0, 3.99, 6.81], [7.71, 7.32, 3.43], [4.01, 4.04, 10.99], [5.3, 8.35, 1.84], [0.8, 0.07, 0.25], [0.17, 10.09, 2.58], [8.83, 6.7, 9.64], [5.57, 5.42, 2.34], [7.34, 3.76, 3.88], [4.6, 3.53, 5.81], [2.24, 7.82, 10.72], [8.97, 10.67, 0.32], [10.67, 1.94, 7.82], [10.75, 8.41, 10.62], [2.59, 0.38, 3.64]], "Zr": [[1.12, 8.76, 1.08], [3.9, 9.71, 2.83], [2.06, 3.59, 0.15], [5.46, 10.79, 8.67], [0.18, 0.78, 9.44]]}}, "density": {"method": "The volume that VASP's r²SCAN+rVV10 gave after the learned potential's quench.", "known_error": "It was 4% from the measured density (root mean square) in 45 oxide glasses and dense films.", "g_per_cm3": 7.12}, "thermal_conductivity": {"method": "Calculated by the harmonic theory of Allen and Feldman, in r²SCAN+rVV10 without spin, by our plane-wave PAW DFT code. That relaxed the cell's atoms again at its volume, to 0.003 eV/Å, and found its force constants by perturbation theory, at 500 eV and Γ. They were interpolated to 4×4×4 wavevectors, with the long-ranged forces of the Born charges. A mode's diffusivity sums its couplings to the others by the heat flux, and we gave that sum's delta function a Gaussian's standard deviation of 1.1 meV, which is four spacings of the lower half of the modes. The modes have Bose–Einstein statistics, and the structure is frozen at every temperature. Anharmonicity, the long free paths of sound waves, any electrons' heat and a film's interfaces are left out.", "known_error": "It usually reads low, and it failed its check on films. For about 55 bulk oxide glasses at room temperature, it gave a median 0.8 of the measured value, and 0.65 to 1.1 for eight in ten. About a quarter of those were measured as diffusivities, which we multiplied by our own heat capacities. For 19 oxide and nitride films the median was 0.8 too, but that range was 0.5 to 1.6, and it predicted the changes between one laboratory's films no better than assuming none. In–Zn and In–Ga–Zn oxides read 0.45 to 0.75, and no oxide of Hf or Zr could be checked. Other temperatures are nearly unchecked, and the cold values can be much lower still, as Si₃N₄'s was at 100 K.", "at_300_k_w_per_m_k": 0.784, "along_x_y_and_z_at_300_k_w_per_m_k": [0.802, 0.806, 0.742], "by_temperature_w_per_m_k": {"100 K": 0.39, "150 K": 0.538, "200 K": 0.649, "250 K": 0.728, "300 K": 0.784, "400 K": 0.852, "500 K": 0.889, "600 K": 0.912}}, "dielectric_response": {"method": "Perturbation theory in r²SCAN+rVV10 by our DFT code, on a shifted 2×2×2 mesh, with the ions' part from the harmonic modes at Γ. One soft mode can dominate that part in a cell.", "known_error": "These weren't themselves checked against measurements. In 356 oxide cells both constants were a median 2% above those of a method in VASP, whose static constant erred by about 25% against measured oxides. That one was 1.6 to 1.8 times too high for five of nine films with much La or Zr, and only 0.4 to 0.6 of the four highest measured constants, those of Nb₂O₅, SrTa₂O₆, LaLuO₃ and a bismuth borate.", "electronic_dielectric_constant": 4.15, "static_dielectric_constant": 21.7, "mean_born_charges_e": {"Al": 2.99, "Hf": 4.82, "La": 4.17, "O": -2.47, "Zr": 4.98}}, "run_times": ["r²SCAN+rVV10 relaxation, perturbation theory with a field and Allen–Feldman sums in our DFT code (100 atoms): 793 s on 16 vCPUs (AMD EPYC)."]}